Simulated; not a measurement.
{"formula": "Ga4SiO8", "space_group": "C2/m", "property": "point defect", "of": {"defect": "O vacancy", "site": ["O", "4i", 0.3544, 0, 0.5367]}, "method": {"name": "DD-RSH-CAM supercell at one k-point, with the atoms held where r²SCAN left them after a search in PBEsol, and corrected for its size", "program": "VASP 6.6.1, with our DFT code for the band gap and the permittivities, and pydefect 0.10.1 for the correction", "known_error": "Seven anion vacancies' levels were 0.2 eV from measured ones on average."}, "notes": ["Only the nearest neighbours are listed, so longer bonds may be left out.", "In our tests on nine oxides of Zn, Cd or main-group metals, DD-RSH-CAM's gap was always wider than the measured one, by 0.7 eV on average. So this gap may be too wide, and levels may lie nearer one edge or both than is given.", "The remaining notes are on the crystal's structure and ground state.", "The gap in r²SCAN is typically 20 to 30% too narrow, by our tests."], "caution": "Some of these results are doubtful; see the notes after them.", "structure": {"cell": {"a": 12.291, "b": 2.942, "c": 9.311, "beta": 126.2}, "sites": [["Ga", "4i", 0.2435, 0, 0.6434], ["Ga", "4i", 0.461, 0, 0.2774], ["Si", "2a", 0, 0, 0], ["O", "4i", 0.1156, 0, 0.7031], ["O", "4i", 0.1523, 0, 0.2066], ["O", "4i", 0.3544, 0, 0.5367], ["O", "4i", 0.4447, 0, 0.0681]], "relaxed_in": "r²SCAN", "starting_structure": "a calculated one from the Alexandria database"}, "values": {"host_band_gap_eV": 6.32, "stable_charges": [2, 0], "further_charges_may_be_stable": true, "transition_levels": [{"charges": "+2/0", "above_valence_band_eV": 4.13, "below_conduction_band_eV": 2.2}]}, "ground_state": {"method": "r²SCAN", "program": "our DFT code", "energy_above_hull_meV_per_atom": 65, "magnetic_order": "none"}, "notes_on_the_results": {"notes": ["Charges from +2 to 0 were calculated, in a supercell of 78 atoms whose images lie 9.6 Å apart. There, at one mean-value k-point, away from Γ, VASP relaxed ten defect structures with PBEsol, and then, with r²SCAN, the best at each charge that the defect held. A relaxation stops, often at its first step in the second functional, once it is predicted to gain under 4 meV more in the first or 8 meV in the second, and that gain is counted. One that runs out of steps may have up to 50 meV left. The size correction (after Kumagai and Oba) uses a static permittivity of 8.8 to 12.5 by axis. Of three sites it is on the one that is lowest at a charge of +2, by 0.05 and 1.74 eV in PBEsol. Its other charges were started only there, and on another site its levels may differ. Of the four sites that O has, only three were calculated.", "VASP then ran DD-RSH-CAM on three of the defect's structures and on the perfect cell, with the atoms held. Those are the states that were stable in r²SCAN or might become so, and the hybrid hasn't tested any other charge. The valence-band top is the perfect cell's highest level, moved by r²SCAN's step from its k-point to the true top, and the gap of 6.3 eV is DD-RSH-CAM's by our DFT code. DD-RSH-CAM's share of exact exchange falls from 100% at short range to 29% at long range, which is the inverse of the crystal's electronic permittivity, and is half way between at 0.3 Å.", "As the Fermi level rises through the gap, the defect's charge goes from +2 to 0. (+2/0) lies 4.13 eV above the valence-band top and 2.20 eV below the conduction-band bottom. It takes more than one electron at once (negative U), and there the charge +1 lies 0.37 eV higher. No negative state was found to be stable in the gap.", "Counting from the valence-band top, the study from r²SCAN's energies, in HSE06's gap of 4.6 eV, has (+2/0) at 2.78 eV. That puts (+2/0) 1.81 eV below HSE06's conduction-band bottom.", "At a charge of +2, one Ga atom nearby moves 1.3 Å away from the site, and then has 4 O at 1.82 to 2.11 Å. At a charge of 0, its 4 nearest Ga (at first 1.87 to 2.11 Å away) move by up to 0.1 Å outwards and 0.4 Å inwards.", "At a charge of +2, DD-RSH-CAM leaves a force of 0.8 eV/Å, net of any in the perfect cell, on an atom, so that state might gain up to some tenths of an eV by relaxing.", "No run was made at a negative charge, since the search stops where PBEsol shows no level of the defect's own for more electrons, so such a state isn't ruled out."]}, "run_times": {"this_property": ["Our DFT code, r²SCAN DFPT permittivity and Born charges with their ground state (13 atoms, 81 k-points, further k-points of its own for the field's response): 27 s on 16 vCPUs (AMD EPYC).", "Our DFT code, RPA@r²SCAN dielectric matrix at one q-point with its ground state (13 atoms, 3 k-points, 1,219 empty bands, 150 eV screening cutoff): 12 s on 16 vCPUs (AMD EPYC).", "Our DFT code, DD-RSH-CAM single point (13 atoms, 48 k-points): 36 s on 16 vCPUs (Intel Xeon).", "Our DFT code, DD-RSH-CAM's screened stand-in single point with band energies (13 atoms, 48 k-points, bands at 1 k-point): 39 s on 16 vCPUs (AMD EPYC).", "Our DFT code, r²SCAN single point (13 atoms, 81 k-points): 6 s on 4 vCPUs (AMD EPYC).", "Our DFT code, HSE06 single point with band energies (13 atoms, 48 k-points, bands at 1 k-point): 34 s on 16 vCPUs (AMD EPYC).", "Our DFT code, r²SCAN single point with band energies (13 atoms, 144 k-points, bands at 4 k-points): 9 s on 4 vCPUs (AMD EPYC).", "Our DFT code, r²SCAN DFPT Γ-point phonons, permittivity and Born charges with their ground state (13 atoms, 81 k-points, further k-points of its own for the field's response): 24 s on 16 vCPUs (AMD EPYC).", "pydefect, finite-size charge corrections, 10 runs: 3 s each on 4 vCPUs (AMD EPYC), summing to 30 s.", "Its runs, timed or not, include those on the perfect crystal, and the semilocal search for the defect's structures."]}}